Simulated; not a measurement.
{"material": "amorphous Al₃₈Nb₃₀Mg₁₈Hf₁₄ oxide", "family": "amorphous high-κ oxides", "design": {"base": "Al", "second": "Mg", "second_percent": 18, "third": "Nb", "third_percent": 30, "fourth": "Hf", "fourth_percent": 14, "nitrogen": 0}, "nominal_atomic_percent": {"Al": 13.67, "Hf": 5.04, "Mg": 6.47, "Nb": 10.79, "O": 64.03}, "method": "One cell of this glass, which learned potentials quenched from the melt and DFT then relaxed. One cell's values scatter about the glass's. Springs kept the hot anions from pairing. So fast a quench leaves more disorder than a real glass has, and the composition may really crystallise or unmix. VASP then calculated the cells in r²SCAN+rVV10 at one k-point, without spin. A learned potential proposes how the ions follow a strain or a field, and directions in which it slides are pinned. That can leave one cell's modulus a fifth too high. The moduli are Voigt's averages, an upper bound. Neighbours are counted within 1.32 times the cation's usual distance to its three nearest anions, and their means are over the cations. The mean bond length averages each kind of bond's median. The formation energy is from the elements' crystals and molecules, with no correction. The electrons' responses are plain r²SCAN's. The spectrum is of independent electrons on a finer mesh, with the empty bands raised by HSE06's shift. Tauc's line is fitted where α is 30,000 to 200,000 per cm, and no gap is given where it ends well below the cells' lowest transitions. The index is at 633 nm, from ε∞ in a finite field, with that spectrum's dispersion.", "check_against_measurements": {"summary": "Against measurements on dense films and bulk glasses of oxides and oxynitrides, this method's mean error, and its root-mean-square error in a change, were: density 1% low and 5% (45 cases); Young's modulus 18% low and 21% (29 cases); index 1% high and 3% (34 cases); dielectric constant κ 3% low and 37% (76 cases); Tauc gap 13% low and 23% (31 cases, and 1 with no value). Over amorphous materials of all sorts, they were 1% high and 2% for 50 bond lengths, and 1% high and 13% for 53 coordination numbers. No formation energy or thermal conductivity was compared.", "properties": {"density": {"bar": "met", "least_change_taken_as_resolved": "12%"}, "Young's modulus": {"bar": "missed, with an error in a change of 21% (23% among films), against a bar of 11% and 64% for predicting no change", "least_change_taken_as_resolved": "26%"}, "refractive index": {"bar": "missed, with an error in a change of 4.1% among films, against a bar of 3.5% and 19% for predicting no change", "least_change_taken_as_resolved": "7%"}, "dielectric constant κ": {"bar": "missed, with an error in a change of 37% (45% among films), against a bar of 15% and 90% for predicting no change", "least_change_taken_as_resolved": "57%"}, "Tauc gap": {"bar": "missed, with an error in a change of 23%, against a bar of 9% and 39% for predicting no change", "least_change_taken_as_resolved": "26%"}, "mean bond length": {"bar": "missed, with an error in a change of 2.7% among films, against a bar of 2% and 22% for predicting no change", "least_change_taken_as_resolved": "4%"}, "mean coordination number": {"bar": "missed, with an error in a change of 13% (15% among films), against a bar of 10% and 69% for predicting no change", "least_change_taken_as_resolved": "17%"}}}, "atoms_in_the_cell": {"Al": 13, "Hf": 5, "Mg": 6, "Nb": 11, "O": 63}, "density_g_per_cm3": 4.857, "youngs_modulus_gpa": 126.526, "mean_coordination": 5.286, "mean_bond_length_angstrom": 1.95, "formation_energy_ev_per_atom": -3.147, "bulk_modulus_gpa": 101.173, "shear_modulus_gpa": 48.981, "failures": [], "structure_from_the_learned_potential": {"cubic_cell_side_angstrom": 10.541, "positions_angstrom": {"Al": [[3.282, 2.198, 1.81], [5.913, 6.85, 0.654], [5.086, 2.278, 4.267], [9.954, 1.751, 7.253], [7.645, 5.913, 7.119], [1.602, 2.732, 9.951], [6.096, 1.046, 1.518], [9.356, 5.166, 4.187], [4.028, 0.075, 5.382], [3.215, 7.561, 8.63], [8.472, 2.357, 4.617], [9.248, 1.874, 9.897], [3.256, 1.253, 7.74]], "Hf": [[0.988, 7.244, 3.402], [6.634, 1.585, 7.283], [4.3, 7.263, 5.834], [1.34, 2.308, 4.464], [5.97, 8.568, 3.261]], "Mg": [[0.241, 7.904, 10.069], [1.195, 9.293, 6.432], [8.501, 6.175, 1.545], [2.987, 4.83, 3.684], [7.852, 9.412, 1.021], [0.877, 10.526, 9.172]], "Nb": [[6.428, 4.951, 4.574], [9.162, 9.572, 4.435], [8.891, 9.092, 8.114], [7.008, 3.752, 10.21], [9.902, 4.84, 9.287], [1.477, 5.746, 6.269], [10.459, 0.235, 1.567], [4.536, 4.393, 7.664], [3.009, 9.225, 0.961], [2.802, 5.424, 0.384], [5.516, 9.542, 9.032]], "O": [[4.461, 9.05, 4.684], [4.85, 1.797, 2.538], [2.336, 3.15, 2.902], [4.908, 0.814, 8.181], [8.441, 2.012, 6.37], [2.17, 7.239, 10.234], [4.505, 5.83, 0.969], [10.312, 2.93, 8.535], [5.576, 0.98, 5.512], [2.126, 1.362, 9.001], [0.333, 5.547, 7.723], [5.978, 7.916, 9.799], [2.052, 5.778, 2.038], [5.93, 5.945, 6.561], [8.112, 4.913, 8.479], [4.675, 8.238, 7.55], [5.939, 10.538, 0.042], [2.567, 6.67, 4.541], [0.732, 0.935, 3.04], [4.583, 8.457, 1.641], [3.523, 5.437, 6.387], [1.244, 4.48, 9.944], [0.34, 8.857, 8.231], [7.578, 2.179, 9.029], [8.761, 0.765, 3.967], [6.857, 2.945, 4.255], [2.874, 10.405, 6.696], [8.839, 8.777, 9.944], [1.947, 8.596, 2.328], [7.075, 7.655, 1.762], [8.169, 5.149, 5.612], [3.7, 5.824, 8.902], [0.898, 9.634, 0.33], [0.669, 1.395, 6.127], [3.358, 3.018, 7.466], [3.044, 0.494, 1.266], [7.082, 10.046, 7.946], [9.549, 9.256, 2.359], [1.707, 4.122, 5.342], [6.698, 2.623, 1.051], [7.05, 5.501, 0.392], [8.761, 0.718, 0.766], [0.388, 1.75, 0.285], [9.352, 9.852, 6.285], [7.652, 8.514, 4.453], [4.713, 4.066, 4.253], [6.658, 10.266, 2.508], [3.063, 3.26, 0.391], [0.449, 8.809, 4.624], [7.644, 5.23, 3.223], [9.827, 3.418, 4.202], [2.298, 7.519, 7.005], [9.802, 6.272, 10.457], [5.473, 6.659, 4.151], [9.031, 3.623, 0.045], [9.945, 6.185, 2.81], [5.962, 3.417, 6.81], [8.324, 7.481, 7.424], [9.634, 0.581, 8.595], [3.303, 1.519, 4.649], [0.058, 6.196, 5.133], [3.51, 9.195, 9.53], [5.371, 3.901, 9.345]]}}, "structure_relaxed_by_dft": {"cubic_cell_side_angstrom": 10.534, "positions_angstrom": {"Al": [[3.273, 2.198, 1.793], [5.915, 6.834, 0.655], [5.085, 2.275, 4.26], [9.958, 1.756, 7.261], [7.643, 5.899, 7.115], [1.562, 2.745, 9.921], [6.085, 1.039, 1.515], [9.348, 5.163, 4.184], [4.025, 0.074, 5.378], [3.191, 7.575, 8.63], [8.474, 2.35, 4.62], [9.235, 1.861, 9.91], [3.247, 1.258, 7.734]], "Hf": [[1.005, 7.222, 3.384], [6.635, 1.573, 7.281], [4.294, 7.263, 5.831], [1.347, 2.314, 4.462], [5.968, 8.553, 3.263]], "Mg": [[0.239, 7.909, 10.082], [1.185, 9.267, 6.417], [8.495, 6.174, 1.555], [3.002, 4.835, 3.662], [7.859, 9.405, 1.03], [0.9, 10.499, 9.145]], "Nb": [[6.423, 4.939, 4.576], [9.169, 9.557, 4.414], [8.887, 9.087, 8.094], [6.994, 3.748, 10.195], [9.888, 4.84, 9.296], [1.467, 5.747, 6.262], [10.464, 0.242, 1.569], [4.547, 4.393, 7.633], [2.998, 9.213, 0.958], [2.835, 5.406, 0.365], [5.494, 9.532, 9.016]], "O": [[4.469, 9.041, 4.69], [4.842, 1.811, 2.527], [2.334, 3.158, 2.89], [4.901, 0.821, 8.175], [8.445, 2.006, 6.372], [2.175, 7.265, 10.245], [4.528, 5.804, 0.998], [10.337, 2.919, 8.564], [5.581, 0.975, 5.511], [2.123, 1.37, 9.0], [0.323, 5.522, 7.716], [5.941, 7.904, 9.798], [2.074, 5.799, 2.021], [5.925, 5.939, 6.573], [8.097, 4.894, 8.471], [4.666, 8.241, 7.553], [5.913, 10.529, 0.039], [2.576, 6.661, 4.539], [0.734, 0.923, 3.064], [4.559, 8.441, 1.658], [3.512, 5.444, 6.403], [1.225, 4.5, 9.958], [0.342, 8.833, 8.23], [7.578, 2.173, 9.02], [8.749, 0.761, 3.965], [6.857, 2.937, 4.252], [2.869, 10.395, 6.691], [8.824, 8.778, 9.928], [1.914, 8.615, 2.32], [7.072, 7.645, 1.762], [8.169, 5.137, 5.614], [3.67, 5.831, 8.92], [0.895, 9.636, 0.314], [0.691, 1.423, 6.139], [3.363, 3.017, 7.453], [3.028, 0.494, 1.269], [7.077, 10.038, 7.935], [9.542, 9.238, 2.348], [1.718, 4.139, 5.318], [6.686, 2.613, 1.037], [7.066, 5.499, 0.383], [8.751, 0.712, 0.772], [0.385, 1.759, 0.313], [9.382, 9.837, 6.275], [7.659, 8.494, 4.442], [4.705, 4.058, 4.263], [6.64, 10.256, 2.511], [3.051, 3.264, 0.374], [0.462, 8.788, 4.604], [7.649, 5.227, 3.225], [9.826, 3.413, 4.206], [2.292, 7.525, 6.992], [9.782, 6.282, 10.45], [5.461, 6.643, 4.153], [9.02, 3.61, 0.053], [9.957, 6.158, 2.796], [5.966, 3.416, 6.784], [8.318, 7.468, 7.417], [9.64, 0.577, 8.592], [3.311, 1.526, 4.653], [0.049, 6.201, 5.129], [3.479, 9.215, 9.51], [5.354, 3.914, 9.328]]}}, "run_times": ["melt and quench on the learned potential PET-MAD-S 1.6 (with VASP's single points, to correct its pressure), 6 runs (98 to 99 atoms): 4,863 to 6,925 s each on 4 vCPUs (AMD EPYC).", "r²SCAN+rVV10 relaxation in VASP, 6 runs (98 to 99 atoms): 264 to 543 s each on 16 vCPUs (AMD EPYC).", "r²SCAN response to a field in VASP, 4 runs (98 to 99 atoms): 1,371 to 1,803 s each on 16 vCPUs (AMD EPYC).", "r²SCAN+rVV10 force constants in VASP, 4 runs (98 to 99 atoms): 655 to 728 s each on 16 vCPUs (AMD EPYC).", "r²SCAN+rVV10 elastic constants in VASP, 6 runs (98 to 99 atoms): 654 to 1,881 s each on 16 vCPUs (AMD EPYC, Intel Xeon).", "HSE06 levels in VASP, 4 runs (98 to 99 atoms): 148 to 216 s each on 16 vCPUs (AMD EPYC, Intel Xeon).", "r²SCAN optical spectrum in VASP, 4 runs (98 to 99 atoms): 413 to 898 s each on 16 vCPUs (AMD EPYC, Intel Xeon)."]}